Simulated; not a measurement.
{"material": "amorphous Zr₆₈Si₃₂", "nominal_atomic_percent": {"Si": 32.0, "Zr": 68.0}, "how_its_cells_were_made": "The learned potential PET-MAD-S 1.6 cooled 6 melts of about 100 atoms (starting temperature 2500 to 3000 K) at 27 to 33 K/ps, with its pressure corrected to DFT's, to 45% of their starting temperature, and then to 300 K in a few ps. VASP, in r²SCAN at one k-point, without spin, then relaxed each glass's atoms and volume at 0 K. So fast a quench leaves more disorder than a real glass has, and the composition may really crystallise or unmix.", "cell": "Number 3 of 6. One cell's values scatter about the glass's.", "atoms_in_the_cell": {"Si": 32, "Zr": 68}, "structure": {"method": "A learned potential's quench, relaxed in r²SCAN by VASP.", "cubic_cell_side_angstrom": 12.628, "positions_angstrom": {"Si": [[3.12, 12.32, 6.83], [4.52, 10.3, 6.67], [11.9, 11.93, 10.58], [6.18, 11.24, 10.31], [3.89, 12.25, 0.56], [11.96, 12.13, 6.23], [2.79, 1.77, 12.63], [9.61, 3.1, 4.3], [0.91, 2.73, 7.8], [6.99, 0.22, 3.27], [10.05, 9.12, 0.57], [7.27, 5.19, 11.25], [12.15, 8.05, 11.94], [2.5, 11.51, 4.32], [6.59, 9.27, 1.7], [3.39, 6.29, 5.41], [9.05, 1.98, 8.23], [8.27, 5.4, 3.97], [4.84, 4.48, 2.27], [11.31, 0.05, 1.93], [0.2, 5.33, 3.01], [0.59, 7.54, 7.92], [10.76, 8.38, 4.4], [5.56, 8.03, 6.19], [4.15, 3.9, 9.47], [3.23, 8.64, 10.25], [2.83, 5.51, 12.56], [5.94, 2.58, 6.51], [4.3, 8.48, 2.0], [9.73, 6.27, 7.39], [6.93, 2.07, 12.23], [11.84, 4.39, 10.62]], "Zr": [[12.03, 2.55, 3.15], [4.8, 3.81, 12.14], [1.32, 10.25, 6.63], [11.43, 1.93, 9.69], [6.65, 10.29, 4.82], [2.1, 10.06, 1.94], [2.74, 6.35, 2.67], [9.04, 10.87, 2.47], [6.74, 12.0, 0.42], [5.14, 1.76, 1.74], [4.66, 6.34, 10.34], [3.54, 11.07, 9.16], [10.92, 8.69, 7.14], [8.67, 7.63, 2.47], [6.85, 3.03, 3.96], [11.16, 2.27, 6.51], [5.47, 5.4, 7.27], [6.66, 3.06, 9.32], [7.4, 4.52, 1.33], [2.45, 5.13, 7.73], [10.27, 12.08, 8.29], [0.69, 9.58, 9.85], [9.8, 11.99, 12.3], [3.55, 2.13, 7.63], [10.81, 5.63, 4.91], [1.83, 12.13, 11.5], [0.79, 7.34, 5.19], [4.81, 11.13, 2.73], [2.2, 3.46, 1.95], [12.32, 10.65, 0.4], [5.86, 12.53, 7.83], [7.91, 7.05, 9.23], [8.14, 0.51, 10.33], [9.49, 3.33, 11.95], [8.1, 10.11, 8.1], [1.36, 1.11, 5.33], [3.36, 8.93, 4.54], [10.25, 4.73, 2.02], [9.6, 6.5, 12.27], [8.27, 4.15, 6.52], [2.19, 8.09, 12.62], [12.05, 7.84, 2.11], [0.15, 5.41, 0.29], [8.86, 1.59, 1.69], [1.44, 6.43, 10.25], [3.96, 3.71, 4.77], [7.7, 9.31, 11.77], [5.79, 6.82, 0.49], [1.63, 0.4, 2.16], [4.73, 0.98, 10.77], [5.71, 8.92, 8.89], [7.95, 0.75, 6.02], [9.37, 4.43, 9.36], [5.79, 6.61, 3.8], [12.33, 1.76, 12.62], [10.24, 9.58, 10.45], [3.2, 8.04, 7.64], [0.94, 0.1, 8.48], [12.42, 10.76, 3.86], [9.57, 10.58, 5.54], [11.1, 6.98, 9.7], [12.05, 4.99, 7.83], [8.2, 7.64, 5.71], [4.69, 9.84, 12.2], [1.78, 3.28, 10.58], [10.21, 0.4, 4.34], [4.73, 0.7, 4.85], [1.05, 4.15, 5.29]]}}, "density": {"method": "The volume that VASP's r²SCAN gave after the learned potential's quench.", "known_error": "Against 31 measured amorphous metals it was 3% high on average, and its root-mean-square error in a change was 9%.", "g_per_cm3": 5.86}, "resistivity": {"method": "Calculated by the Kubo–Greenwood formula, in r²SCAN without spin, by our plane-wave PAW DFT code, at 500 eV on a shifted 3×3×3 mesh. The formula's delta function is broadened to a half-width of 0.1 eV at 1/e of its height. The conductivity is averaged over the axes. The structure is VASP's relaxed one, with no thermal motion, so the temperature enters only by the Fermi function. Spin–orbit coupling, localisation beyond the cell, and a real sample's impurities, voids and surfaces are left out.", "known_error": "It narrowly missed our bar on 93 measured amorphous metals with under 40% of Mn, Fe and Co. It was about 10% low on average, and the root-mean-square error of the logarithm was 26% (32% among films), against 53% for one constant. By a split made afterwards, the 71 that are based on transition metals give 21% against 28%, with 83% of clearly different pairs in the right order, where our bar is 85%. All ten that measure over 300 µΩ cm came out at 0.4 to 0.7 of that. Only one of the 93 held nitrogen, and none was a boride or phosphide of an early transition metal.", "cautions": ["Some of these results are doubtful; see the notes after them."], "at_300_k_microohm_cm": 197.0, "at_other_broadenings_microohm_cm": {"0.05 eV": 209.0, "0.2 eV": 191.0, "0.4 eV": 186.0}, "notes_on_the_results": {"cautions": ["In this cell, the program found no broadening at which the conductivity is level at 300 K.", "Among the checked alloys that were calculated at 100 to 200 µΩ cm, one constant did as well as this method (22%), so a small difference from another such alloy may not be real."]}}, "density_of_states": {"method": "Our sums over the same levels, in r²SCAN without spin, by our plane-wave PAW DFT code, each broadened by exp(−x²/s²) with s = 0.15 eV, and counting both spins.", "known_error": "It wasn't checked against measurements. A measured Sommerfeld coefficient is larger than the bare one, by the electrons' coupling to vibrations and spins.", "at_the_fermi_level_per_ev_and_atom": 0.76}, "run_times": ["r²SCAN ground state and Kubo–Greenwood sums in our DFT code (100 atoms): 222 s on 16 vCPUs (AMD EPYC)."]}